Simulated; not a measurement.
{"formula": "TiNb2O7", "space_group": "Cm", "property": "elastic stiffness", "method": {"name": "r²SCAN, from the stresses under small strains with the atoms relaxed, at 0 K", "program": "dft", "known_error": "In our tests of r²SCAN on semiconductors and insulators without moments, the bulk modulus was typically 6% from the measured one (167 crystals), and the shear modulus 4%, mostly too high (57)."}, "notes": ["The remaining notes are on the crystal's structure and ground state.", "The gap in r²SCAN is typically 20 to 30% too narrow, by our tests."], "caution": "Some of these results are doubtful; see the notes after them.", "structure": {"cell": {"a": 20.558, "b": 3.809, "c": 11.908, "beta": 120.61}, "sites": [["Ti", "2a", 0, 0, 0], ["Ti", "2a", 0.2161, 0, 0.728], ["Ti", "2a", 0.5937, 0, 0.725], ["Nb", "2a", 0.1106, 0, 0.3647], ["Nb", "2a", 0.1772, 0, 0.9891], ["Nb", "2a", 0.2931, 0, 0.3643], ["Nb", "2a", 0.3684, 0, 0.9897], ["Nb", "2a", 0.4126, 0, 0.7351], ["Nb", "2a", 0.4772, 0, 0.3646], ["O", "2a", 0.0013, 0, 0.3614], ["O", "2a", 0.0431, 0, 0.1683], ["O", "2a", 0.0839, 0, 0.9817], ["O", "2a", 0.1198, 0, 0.7646], ["O", "2a", 0.1669, 0, 0.5494], ["O", "2a", 0.193, 0, 0.3443], ["O", "2a", 0.2432, 0, 0.163], ["O", "2a", 0.2675, 0, 0.9433], ["O", "2a", 0.3165, 0, 0.7797], ["O", "2a", 0.3437, 0, 0.5578], ["O", "2a", 0.3922, 0, 0.3744], ["O", "2a", 0.4184, 0, 0.17], ["O", "2a", 0.4667, 0, 0.9569], ["O", "2a", 0.5035, 0, 0.7405], ["O", "2a", 0.5424, 0, 0.5525], ["O", "2a", 0.5832, 0, 0.3574], ["O", "2a", 0.6654, 0, 0.9398], ["O", "2a", 0.6946, 0, 0.7358], ["O", "2a", 0.7924, 0, 0.356], ["O", "2a", 0.8907, 0, 0.9834], ["O", "2a", 0.9214, 0, 0.7829]], "relaxed_in": "r²SCAN", "starting_structure": "a calculated one from the Materials Project"}, "values": {"bulk_modulus_GPa": null, "shear_modulus_GPa": null, "young_modulus_GPa": null, "poisson_ratio": null, "elastically_stable": null, "elastic_constants_GPa": null, "density_g_per_cm3": 4.29}, "measured": ["Measured on TiNb2O7 (monoclinic, C2/m): density 4.34 g/cm³."], "ground_state": {"method": "r²SCAN", "program": "dft", "energy_above_hull_meV_per_atom": 9, "magnetic_order": "none"}, "notes_on_the_results": {"notes": ["A strain of about 1% moves atoms by up to 0.16 Å, too far for the stresses to be taken as linear in it, so there are no reliable elastic constants. The crystal is very soft along that motion, or unstable. Atoms of the site Nb3, counting that element's sites in the structure's order, move furthest, one of them roughly along b, under the strain ε₂ = +1%, ε₄ = −1.5% (x along a and y in the plane of a and b).", "A linear fit to the stresses all the same gives, in GPa, C₁₁ = 264, C₁₂ = 106, C₁₃ = 68.8, C₂₂ = 317, C₂₃ = 104, C₃₃ = 354, C₄₄ = 51.2, C₅₅ = 52.6, C₆₆ = 45.0, C₁₅ = 7.5, C₂₅ = 3.3, C₃₅ = 14.9, C₄₆ = −0.7 (atoms relaxed under strains of about 1%, x along a and y in the plane of a and b). Hill's mean of those gives a bulk modulus of 164 GPa and a shear modulus of 67.9 GPa. These numbers may be far off, and don't count as results."]}, "run_times": {"this_property": ["r²SCAN relaxation in a fixed cell for the elastic constants, 8 runs (30 atoms, 48 k-points): from 55 s to 90 s (both of those: 8 steps) on 16 vCPUs (AMD EPYC), summing to 9.8 min."]}}